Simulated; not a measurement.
{"formula": "Ba2CaIr4Ge4", "space_group": "Cmcm", "property": "relaxed structure and formation energy", "method": {"name": "r²SCAN", "program": "our DFT code", "known_error": "On alloys and other crystals with few anions or none in our tests, it missed measured formation enthalpies by 0.05 eV per atom and volumes by 1.5% on average. Its competing phases and elements may have used any of our builds. Put on one zero, their energies agreed within 0.13 meV per atom in nine of ten, but about one magnetic run in fifty ended in another state."}, "notes": ["A learned potential took the relaxation's first steps, and DFT finished it. No distortion of lower symmetry was looked for, except any that an order of spins or orbitals brings, so the crystal may be unstable against one.", "The values with spin–orbit coupling rest on a further run, with no atom moved. All the others leave it out. In our tests on six compounds, our DFT code and VASP differed by 0.01 eV per atom on average in the coupling's effect on the formation energy.", "The hull is built from a list of measured and predicted phases of these elements, in the same method. Most of those were relaxed by a learned potential and then loosely by DFT, which in a few left the potential's cell as it was.", "In our tests the cohesive energies of 22 transition metals missed by 0.4 eV per atom on average, and a compound carries its elements' errors in proportion.", "The states at the Fermi level are averaged over about 0.1 eV.", "A label such as Ir1 counts that element's sites, in the structure's order.", "The formation energy is relative to bcc Ba, fcc Ca, fcc Ir and diamond Ge.", "Our list of phases has no other structure of this formula, so none was compared."], "values": {"formation_energy_eV_per_atom": -0.726, "energy_above_hull_meV_per_atom": 0, "cohesive_energy_eV_per_atom": 5.29, "band_gap_eV": 0.0, "states_at_fermi_level_per_eV_per_atom": 0.46, "unenhanced_sommerfeld_coefficient_mJ_per_K2_per_mol_of_atoms": 1.07, "density_g_per_cm3": 9.57, "volume_Å3_per_atom": 21.67, "magnetic_order": "none", "formation_energy_with_spin_orbit_eV_per_atom": -0.711, "band_gap_with_spin_orbit_eV": 0.0, "states_at_fermi_level_with_spin_orbit_per_eV_per_atom": 0.5, "dimensions_of_bonding": 3, "is_polar": false, "nearest_neighbours_Å": {"Ir–Ge": 2.39, "Ca–Ir": 3.02, "Ba–Ge": 3.45}, "neighbours": {"Ba": "8 Ge at 3.45 to 3.71 Å, 6 Ir (2 at 3.51, 2 at 3.66 and 2 at 3.78 Å), 2 Ca at 3.72 Å and 2 Ba at 3.84 Å", "Ca": "4 Ir (2 at 3.02 and 2 at 3.10 Å), 6 Ge (2 at 3.10, 2 at 3.13 and 2 at 3.69 Å) and 4 Ba at 3.72 Å", "Ir1": "4 Ge (1 at 2.40, 2 at 2.51 and 1 at 2.52 Å), 3 Ir (1 at 2.86 and 2 at 2.91 Å), 1 Ca at 3.02 Å and 4 Ba (2 at 3.66 and 2 at 3.78 Å) [1 more Ir at 3.76 Å]", "Ir2": "4 Ge (1 at 2.39 and 3 at 2.49 Å), 3 Ir (1 at 2.86 and 2 at 2.91 Å), 1 Ca at 3.10 Å and 2 Ba at 3.51 Å", "Ge1": "4 Ir (1 at 2.40, 2 at 2.49 and 1 at 2.52 Å), 1 Ca at 3.13 Å, 1 Ge at 3.18 Å and 4 Ba (2 at 3.49 and 2 at 3.51 Å)", "Ge2": "4 Ir (1 at 2.39, 1 at 2.49 and 2 at 2.51 Å), 2 Ca at 3.10 and 3.69 Å and 4 Ba (2 at 3.45 and 2 at 3.71 Å)"}, "lowest_mixture_of_other_formulas": [{"formula": "BaIr2Ge2", "space_group": "P2_1/c", "share_of_atoms": 0.606, "formation_energy_eV_per_atom": -0.701, "structure_is_by_analogy": true}, {"formula": "Ca3Ir2Ge2", "space_group": "Pbcm", "share_of_atoms": 0.212, "formation_energy_eV_per_atom": -0.767, "structure_is_from": "Alexandria"}, {"formula": "BaIrGe", "space_group": "P4/nmm", "share_of_atoms": 0.182, "formation_energy_eV_per_atom": -0.674, "structure_is_from": "OQMD"}], "energy_above_that_mixture_meV_per_atom": -16}, "structure": {"cell": {"a": 10.881, "b": 7.509, "c": 11.669}, "sites": [["Ba", "8e", 0.212, 0, 0], ["Ca", "4c", 0, 0.0073, 0.25], ["Ir", "8f", 0, 0.3462, 0.6273], ["Ir", "8g", 0.1313, 0.3744, 0.25], ["Ge", "8f", 0, 0.327, 0.0782], ["Ge", "8g", 0.187, 0.6965, 0.25]], "relaxed_in": "r²SCAN", "before_relaxation": {"source": "a guess, made by putting other elements into another crystal's structure, and relaxing or resizing it with learned potentials", "space_group": "Cmcm", "cell": {"a": 10.869, "b": 7.533, "c": 11.698}, "sites": [["Ba", "8e", 0.2084, 0, 0], ["Ca", "4c", 0, 0.0237, 0.25], ["Ir", "8f", 0, 0.3287, 0.6292], ["Ir", "8g", 0.1308, 0.3881, 0.25], ["Ge", "8f", 0, 0.3445, 0.0764], ["Ge", "8g", 0.1877, 0.7108, 0.25]]}}, "notes_on_the_results": {"notes": ["No lower state came from starting with parallel or opposed spins."]}, "run_times": {"relaxation_and_ground_state": ["The learned potential PET-MAD, first guess at the structure, which DFT may not use (22 atoms): 13 s on 4 vCPUs (AMD EPYC).", "Our DFT code, r²SCAN single point (22 atoms, 18 k-points, spin-polarised): 64 s on 4 vCPUs (Intel Xeon).", "Our DFT code, r²SCAN single point, 12 runs: from 11 s (22 atoms, 96 k-points, light settings) to 54 s (22 atoms, 96 k-points, spin-polarised, light settings) on 16 vCPUs, summing to 5.3 min.", "Our DFT code, r²SCAN relaxation, 2 runs (22 atoms): 29 s (96 k-points, 7 steps) and 42 s (240 k-points, 4 steps) on 16 vCPUs (AMD EPYC).", "Our DFT code, r²SCAN single point with band energies (22 atoms, 108 k-points, bands at 109 k-points): 55 s on 16 vCPUs (Intel Xeon).", "Our DFT code, r²SCAN single point with density of states (22 atoms, 63 k-points, 504-point k-mesh for the density of states): 28 s on 16 vCPUs (AMD EPYC).", "Our DFT code, r²SCAN+SOC single point with density of states (22 atoms, 63 k-points, 504-point k-mesh for the density of states): 1.9 min on 16 vCPUs (AMD EPYC).", "Together these used 2.7 vCPU-hours."]}}